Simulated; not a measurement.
{"formula": "Hf2Al", "space_group": "I4/mcm", "property": "orbital make-up of the electronic states", "method": {"name": "r²SCAN, with Löwdin's projections of the states", "program": "our DFT code", "known_error": "In our tests on 61 crystals, our DFT code and VASP agreed within 0.05 eV on a centre and 1 point on a share nine times in ten, but another choice of orbitals often changes a share by 10 to 60% of itself, and typically moves a centre by 0.1 eV, or by 0.3 for an early metal's d and 0.7 for a metal's p."}, "notes": ["Our DFT code projects the states on free atoms' orbitals, made orthogonal by Löwdin's method, and our own script averages over energy, so counts and shares are approximate.", "A shell's centre is the mean energy of the middle 80% of its filled states, over all its element's atoms, and its marks are the means around their 10% and 90% points. Its count includes its share of the bonds, so a formally empty shell has one too.", "Energies are from the Fermi level, and states are counted down to −17 eV. A shell may have gaps between its marks, so its centre is a mean and needn't be a level. Weight in a distant band can pull a mark far out, and the centre too.", "Densities of states are of both spins, and are converged to about 5%, except beside narrow peaks and in dips. Those at the Fermi level are averaged over about 0.1 eV, so beside a steep edge they take in its tail.", "The rest of the states lies in shells that aren't named, such as most elements' outer s, or in no orbital, as between the atoms. Most metals' empty p shells aren't projected on, so their neighbours' counts and shares take in part of that weight.", "These states are calculated without spin–orbit coupling, which would split Hf 5d."], "values": {"filled_shells": {"Hf 5d": {"electrons_per_atom": 3.0, "centre_eV": -1.19, "lower_mark_eV": -3.7, "upper_mark_eV": -0.2}, "Al 3p": {"electrons_per_atom": 2.5, "centre_eV": -2.31, "lower_mark_eV": -5.5, "upper_mark_eV": -0.4}}, "states_at_the_fermi_level_per_eV_per_atom": 0.87, "mean_states_per_eV_per_atom_in_ranges_from_the_fermi_level": {"−1.5 to 0 eV": 1.27, "−0.3 to 0 eV": 1.23, "0 to 0.3 eV": 0.7, "0 to 1.5 eV": 0.51}, "shares_at_the_fermi_level_percent": {"Hf 5d": 72, "Al 3p": 19, "the rest": 9}, "states_at_the_fermi_level_per_eV_per_atom_of_its_element": {"Hf 5d": 0.95, "Al 3p": 0.49}}, "structure": {"cell": {"a": 6.815, "c": 5.232}, "sites": [["Hf", "8h", 0.1513, 0.6513, 0], ["Al", "4a", 0, 0, 0.25]], "relaxed_in": "r²SCAN", "starting_structure": "a calculated one from the Materials Project"}, "ground_state": {"method": "r²SCAN", "program": "our DFT code", "energy_above_hull_meV_per_atom": 37, "magnetic_order": "none"}, "notes_on_the_results": {"notes": ["Within 1.5 eV of the Fermi level the density of states, per eV and atom and averaged over about 0.1 eV, is highest (1.96) at −0.70 eV. It stays above half of that from −1.03 to −0.08 eV. Within 1.5 eV of the Fermi level it is lowest (0.28) at +0.55 eV."]}, "run_times": {"this_property": ["Our DFT code, r²SCAN single point with density of states (6 atoms, 9×9×9 k-mesh, 16×16×16 k-mesh for the density of states): 15 s on 16 vCPUs (AMD EPYC)."]}}